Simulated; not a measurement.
{"formula": "Cs2NiIrO6", "space_group": "P-3m1", "property": "magnetocrystalline anisotropy and orbital moments", "method": {"name": "r²SCAN with spin–orbit coupling, in the projected form, by second variation", "program": "dft", "known_error": "Our tests hardly cover such a crystal, and so don't give its error. r²SCAN has no unique form for spins that can tilt. On 60 random magnets with small cells, in the DFT code but with older PAW data and coarser k-meshes, the spin–orbit part in its multicollinear form, which we trust less, differed from the projected form's by a median of 21%, and had the other sign for 6. In the projected form, second variation came within 10% of self-consistent runs for 56 of the 58 of those that had both."}, "notes": ["These values belong to the calculated collinear order, which may well not be the real one, and another order would have others.", "With so heavy an element, second variation can be a third off a self-consistent result.", "With 4d and 5d ions we have set three insulators against measurements, whose sizes are uncertain by a factor of two or three. For SrRu₂O₆ and NaOsO₃ r²SCAN gave the measured easy axis, but a smaller size, by up to about five times, or fifteen with canting left out. For (NH₄)₂ReF₆, with rubidium standing in for its ammonium, it gave about twice the size that a powder's susceptibility suggests, and the other sign.", "The anisotropy is for 0 K, and includes the dipolar energy. We haven't tested the orbital moments against measurements.", "The remaining notes are on the crystal's structure and ground state.", "With spin–orbit coupling a gap in r²SCAN+U is usually too narrow, so it needn't be nearer the real one than the gap without.", "The magnetic orders were compared without spin–orbit coupling, which is strong on Ir, and can change which is lowest.", "r²SCAN+U can choose the wrong magnetic order, or give one to a crystal that really has none."], "caution": "The crystal's structure or ground state is in some doubt; see the notes after the results.", "values": {"anisotropy_constant_MJ_per_m3": -15.7, "anisotropy_energy_meV_per_magnetic_atom": -17, "easy_plane_at_right_angles_to": "c", "direction_is_clear_of_the_known_error": null, "orbital_moments_μB": {"spins along c": {"Ir": 0.039, "O": 0.017}, "spins along a": {"Ir": -0.024, "O": 0.01}}}, "structure": {"cell": {"a": 6.36, "c": 5.03}, "sites": [["Cs", "2d", "1/3", "2/3", 0.2257], ["Ni", "1a", 0, 0, 0], ["Ir", "1b", 0, 0, 0.5], ["O", "6i", 0.1308, 0.8692, 0.7561]], "relaxed_in": "r²SCAN+U (U = 2.4 eV on Ni)", "starting_structure": "a calculated one from the Alexandria database"}, "ground_state": {"method": "r²SCAN+U", "program": "dft", "energy_above_hull_meV_per_atom": 66, "magnetic_order": "antiferromagnetic"}, "notes_on_the_results": {"notes": ["In the calculated order, spins are opposed in all of the Ir–Ir pairs at 5.03 Å and in 2/3 at 6.36 Å. The real crystal's pattern can be another.", "These values may be far off, even in sign, since it is an insulator whose Ir has a d orbital of the minority spin that is 57% full.", "Spin–orbit coupling is added to the collinear state by second variation. In r²SCAN the spin moments within atomic spheres are Ir ±1.06, O ±0.23 μB. This calculation leaves out the U, so its moments and gap differ from the ground state's. Without spin–orbit coupling, and on a rough k-mesh, the gap is about 1.0 eV.", "The spins come out lying in the plane at right angles to c. Along c they cost 17.23 meV per magnetic atom more, so K = −15.67 MJ/m³. Within the plane, a is easier than [120] by 0.16 meV per magnetic atom. The order has less symmetry than the crystal, and this is for the domain whose spins are reversed by the shortest step along [110] and kept by that along a.", "In meV per magnetic atom, the energy along a less that along c is made of −17.23 from spin–orbit coupling in second variation and +0.00 from the dipolar fields between the atoms (without a sample's shape). Half the change in each element's spin–orbit energy is Cs +0.88, Ni −2.71, Ir −13.60, O +0.77. That splits what two elements cause together equally between them, and would add up to the first part if second order were exact.", "Orbital moments are means over a site's atoms, projected on orthogonalised (Löwdin) atomic orbitals, in second variation, and positive where parallel to the atom's spin.", "The dipolar part is summed over the spin density of the run without spin–orbit coupling. It leaves out each atom's field on itself, taking an atom to be all the points that lie nearest to it. With touching spheres as the atoms, it would be −0.01 meV per magnetic atom, in place of +0.00.", "In its projected form, r²SCAN sees the spin density only along the direction that is being tested, so a tilt of the spins away from that direction has no exchange field.", "The finest k-mesh has 360 points, with a smearing of 0.05 eV. The directions are compared by their free energies at that smearing. The PAW data and the cutoff, of 627 eV, are the defaults of the DFT code.", "The remaining notes are on the crystal's structure and ground state.", "The crystal has moments on Ir, which has no U, and in our tests on such compounds the gap in r²SCAN+U was typically a third of HSE06's."]}, "run_times": {"this_property": ["r²SCAN single point (20 atoms, 45 k-points, spin-polarised): 89 s on 4 vCPUs (Intel Xeon).", "NumPy and SciPy, dipolar sum over the spin density: 54 s on 4 vCPUs (Intel Xeon).", "r²SCAN single point with force-theorem magnetic anisotropy, continued from the converged state (20 atoms, 45 k-points, 360-point k-mesh for the non-self-consistent bands, spin-polarised): 18 min on 4 vCPUs (Intel Xeon).", "Together these used 81 vCPU-minutes."]}}